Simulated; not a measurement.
{"formula": "EuTh4As5", "space_group": "C2/m", "property": "electric field gradients and quadrupole couplings", "method": {"name": "r²SCAN+rVV10", "program": "dft", "known_error": "In our tests on 74 crystals, none a known magnet or with a U, 83 quadrupole couplings lay typically 10% from the measured ones, but small ones can be far off, and in four salts with nearly degenerate d orbitals Fe's Mössbauer splittings were mostly 1.6 to 3 times too large."}, "notes": ["The gradients are for atoms at rest. Vzz is the tensor's principal value of largest size. A coupling is the size of eQVzz/h, for the isotope's tabulated quadrupole moment Q (Stone, IAEA, INDC(NDS)-0833, 2021). A site's number counts its element's sites in the structure's order.", "Spin–orbit coupling is left out, which can move the gradients at and beside Eu and Th. In our tests it moved some heavy elements' by next to nothing, and Bi's in Bi₂Se₃ by over half.", "We haven't compared a gradient at Eu with measurement, so the known error doesn't cover it.", "We haven't compared a gradient at Th1 and Th2 with measurement, so the known error doesn't cover it.", "The gradients are those of the magnetic state, whose order, uneven filling of the orbitals or slight distortion can give a site a gradient or an asymmetry that the structure's symmetry forbids. Where it makes a site's atoms differ, the largest is given. An NQR line leaves out the hyperfine field of that order, which would split it.", "The remaining notes are on the crystal's structure and ground state.", "r²SCAN puts Eu's filled 4f levels too high, which narrows the gap of a compound of divalent Eu or closes it, and its volume can be 5% too small."], "caution": "Some of these results are doubtful; see the notes after them.", "structure": {"cell": {"a": 14.081, "b": 4.251, "c": 10.414, "beta": 119.55}, "sites": [["Eu", "2a", 0, 0, 0], ["Th", "4i", 0.2015, 0, 0.8003], ["Th", "4i", 0.4016, 0, 0.6019], ["As", "2c", 0, 0, 0.5], ["As", "4i", 0.2005, 0, 0.302], ["As", "4i", 0.3974, 0, 0.1009]], "relaxed_in": "r²SCAN+rVV10", "starting_structure": "a guess, made by putting other elements into another crystal's structure, and relaxing or resizing it with learned potentials"}, "values": {"sites": {"Eu": {"Vzz_1e21_V_per_m2": -0.48, "asymmetry": 0.07, "isotope": "151Eu", "quadrupole_coupling_size_MHz": 10.4, "highest_NQR_line_MHz": 3.12}, "Th1": {"Vzz_1e21_V_per_m2": 2.3, "asymmetry": 0.49, "isotope": "229Th", "quadrupole_coupling_size_MHz": 173, "highest_NQR_line_MHz": 49.8}, "Th2": {"Vzz_1e21_V_per_m2": -2.14, "asymmetry": 0.16, "isotope": "229Th", "quadrupole_coupling_size_MHz": 161, "highest_NQR_line_MHz": 48.1}, "As1": {"Vzz_1e21_V_per_m2": -0.3, "asymmetry": 0.95, "Vzz_axis": "along b", "isotope": "75As", "quadrupole_coupling_size_MHz": 2.22, "highest_NQR_line_MHz": 1.27}, "As2": {"Vzz_1e21_V_per_m2": 1.01, "asymmetry": 0.47, "Vzz_axis": "along its bonds to Eu and Th", "isotope": "75As", "quadrupole_coupling_size_MHz": 7.58, "highest_NQR_line_MHz": 3.93}, "As3": {"Vzz_1e21_V_per_m2": -1.16, "asymmetry": 0.51, "Vzz_axis": "towards a neighbouring Th", "isotope": "75As", "quadrupole_coupling_size_MHz": 8.69, "highest_NQR_line_MHz": 4.53}}}, "ground_state": {"method": "r²SCAN+rVV10", "program": "dft", "energy_above_hull_meV_per_atom": 3, "magnetic_order": "antiferromagnetic", "kind_of_order_is_decided_in_this_method": false}, "notes_on_the_results": {"notes": ["At As1, a coarser mesh of k-points changes the gradient by 13%.", "By Löwdin's projections, As1's p orbital along the axis of Vzz holds 1.28 electrons, and the two across it 1.28 each on average; As2's p orbital along the axis of Vzz holds 1.29 electrons, and the two across it 1.28 each on average; As3's p orbital along the axis of Vzz holds 1.28 electrons, and the two across it 1.29 each on average. These counts move charge from anions to cations, so they compare only between sites with like neighbours, and to about 0.03 electron. In our tests an imbalance of under 0.2 electron followed the gradient poorly.", "At Eu, Th1 and Th2, a coarser mesh of k-points may change the gradient by up to a quarter, or by 0.04 × 10²¹ V/m² where it is small.", "Where the asymmetry is near 1, Vzz's sign and axis say little.", "The remaining notes are on the crystal's structure and ground state.", "The magnetic order is undecided, since the lowest states are too close to rank with confidence.", "r²SCAN+rVV10 can choose the wrong magnetic order in a metal."]}, "run_times": {"this_property": ["r²SCAN+rVV10 single point with electric field gradients, with its SCF unconverged (20 atoms, 360 k-points, spin-polarised): 6.7 min on 16 vCPUs (AMD EPYC).", "r²SCAN+rVV10 single point with electric field gradients, 2 runs (20 atoms, spin-polarised): 2.5 min (160 k-points) and 4.8 min (360 k-points) on 16 vCPUs (Intel Xeon).", "r²SCAN+rVV10 single point (20 atoms, 200 k-points, spin-polarised): 82 s on 16 vCPUs (AMD EPYC).", "Together these used 4.1 vCPU-hours."]}}